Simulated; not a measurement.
{"formula": "Ta5Si2.25Ge0.75", "space_group": "I4/mcm", "property": "random alloy", "of": {"alloy": "Ta5(Si1-xGex)3", "x": 0.25}, "method": {"name": "r²SCAN on a special quasirandom cell of 64 atoms, at 0 K and without the entropy of mixing", "program": "The DFT code, and icet 4.0 for the arrangement", "known_error": "We have no test on such alloys, and in our tests on eight alloys of two metals, the mixing energy missed the measured or fitted one by 17 meV per atom on average, and by 48 in Cu–Au."}, "notes": ["Neither end member was found to have moments, and the cell was calculated without spin.", "The distances are means over each shared site's 9 or 10 nearest atoms.", "Ge is spread evenly over 2 kinds of site, though real atoms may prefer one.", "The formation energy is relative to bcc Ta, diamond Si and diamond Ge."], "values": {"mixing_energy_meV_per_atom": 2.2, "interaction_parameter_eV_per_shared_site": 0.031, "formation_energy_eV_per_atom": -0.604, "density_g_per_cm3": 13.29, "volume_Å3_per_atom": 15.97, "volume_above_vegards_law_percent": 0.0, "mean_nearest_neighbour_distances_Å": {"Ta–Si": 2.67, "Ta–Ge": 2.7, "Si–Si": 2.41, "Si–Ge": 2.45}}, "structure": {"cell": {"a": 6.554, "c": 11.894}, "sites": [["Ta", "4c", 0, 0, 0], ["Ta", "16l", 0.1642, 0.6642, 0.1506], [{"Si": 0.75, "Ge": 0.25}, "4a", 0, 0, 0.25], [{"Si": 0.75, "Ge": 0.25}, "8h", 0.3689, 0.8689, 0]], "relaxed_in": "r²SCAN", "starting_structure": "one between the relaxed Ta5Si3 and Ta5Ge3, both begun in the structure of Ta5Si3, which is a measured one from the Crystallography Open Database"}, "ground_state": {"method": "r²SCAN", "program": "dft", "energy_above_hull_meV_per_atom": 18}, "notes_on_the_results": {"notes": ["Among measured and predicted phases the hull is of Ta5GeSi2 (I4/mcm) and Ta5Si3 (I4/mcm), and lies 16 meV per atom below the end members in this structure, from which the mixing energy is taken.", "The mixing energy takes the end members on the cell's own k-points, and would be 2.1 meV per atom with them on their usual meshes. In our tests on small cells of metals, the k-points left errors of up to 4 meV per atom in the mixing energy.", "The structure is the supercell's average, in Ta5Si3's symmetry, and the atoms lie up to 0.06 Å from its sites. A learned potential took the relaxation's first steps, and DFT finished it."]}, "run_times": {"this_property": ["r²SCAN single point, 4 runs (16 atoms): from 9 s (36 k-points, spin-polarised) to 16 s (147 k-points, spin-polarised, light settings) on 4 vCPUs (AMD EPYC), summing to 50 s.", "r²SCAN single point (16 atoms, 432 k-points): 8 s on 16 vCPUs (AMD EPYC).", "r²SCAN relaxation, 2 runs (16 atoms): 9 s (144 k-points, 5 steps) and 10 s (432 k-points, 3 steps) on 16 vCPUs (AMD EPYC).", "r²SCAN single point with band energies (16 atoms, 200 k-points, bands at 90 k-points): 10 s on 16 vCPUs (AMD EPYC).", "r²SCAN single point with density of states (16 atoms, 75 k-points, 600-point k-mesh for the density of states): 9 s on 16 vCPUs (AMD EPYC).", "r²SCAN+SOC single point with density of states (16 atoms, 75 k-points, 600-point k-mesh for the density of states): 17 s on 16 vCPUs (AMD EPYC).", "The learned potential PET-MAD, first guess at the structure, which DFT may not use (16 atoms): 12 s on 4 vCPUs (Intel Xeon).", "r²SCAN single point, 5 runs (16 atoms): from 12 s (147 k-points, light settings) to 31 s (147 k-points, spin-polarised, light settings) on 4 vCPUs (Intel Xeon), summing to 1.9 min.", "r²SCAN single point, 3 runs: from 52 s (16 atoms, 480 k-points) to 3.9 min (64 atoms, 120 k-points) on 16 vCPUs, summing to 6.0 min.", "r²SCAN relaxation, 2 runs (5 steps): 12 s (16 atoms, 144 k-points) and 4.7 min (64 atoms, 48 k-points) on 16 vCPUs (Intel Xeon).", "r²SCAN single point with band energies (16 atoms, 200 k-points, bands at 90 k-points): 17 s on 16 vCPUs (Intel Xeon).", "The learned potential PET-MAD, relaxations of the shaken end members, with the choice of their supercell, 2 runs: 43 s (64 atoms) and 52 s (128 atoms) on 4 vCPUs (AMD EPYC).", "HSE06 single point with band energies, 2 runs (16 atoms, 75 k-points, bands at 8 k-points): 29 to 55 s each on 16 vCPUs (Intel Xeon).", "icet and the learned potential PET-MAD, search for a special quasirandom structure, and its relaxation to start DFT from (64 atoms): 23 s on 4 vCPUs (AMD EPYC).", "Together these used 3.9 vCPU-hours.", "Of these, the runs added for a random alloy's supercell (methods run: r²SCAN, a learned potential, HSE06) used 3.8 vCPU-hours.", "A calculation may also rest on runs that weren't added for it.", "Its runs, timed or not, include those on its pure end members."]}}